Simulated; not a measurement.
{"formula": "PdPt2Cu2", "space_group": "Cmmm", "property": "relaxed structure and formation energy", "method": {"name": "r²SCAN", "program": "dft", "known_error": "On alloys and other crystals with few anions or none in our tests, it missed measured formation enthalpies by 0.05 eV per atom and volumes by 1.5% on average. Its competing phases and elements may have used any of our builds. Put on one zero, their energies agreed within 0.13 meV per atom in nine of ten, but about one magnetic run in fifty ended in another state."}, "notes": ["A learned potential took the relaxation's first steps, and DFT finished it. No distortion of lower symmetry was looked for, except any that an order of spins or orbitals brings, so the crystal may be unstable against one.", "The values with spin–orbit coupling rest on a further run, with no atom moved. All the others leave it out.", "The hull is built from a list of measured and predicted phases of these elements, in the same method. Most of those were relaxed by a learned potential and then loosely by DFT, which in a few left the potential's cell as it was.", "In our tests the cohesive energies of 22 transition metals missed by 0.4 eV per atom on average, and a compound carries its elements' errors in proportion.", "The states at the Fermi level are averaged over about 0.1 eV.", "The formation energy is relative to fcc Pd (ferromagnetic in r²SCAN, unlike the real metal; the moments lower that metal by about 10 meV per Pd atom), fcc Pt and fcc Cu.", "Our list of phases has no other structure of this formula, so none was compared."], "structure": {"cell": {"a": 2.716, "b": 18.957, "c": 2.725}, "sites": [["Pd", "2a", 0, 0, 0], ["Pt", "4i", 0, 0.1892, 0], ["Cu", "4j", 0, 0.4057, 0.5]], "relaxed_in": "r²SCAN", "before_relaxation": {"source": "a calculated one from the Alexandria database", "space_group": "Cmmm", "cell": {"a": 2.741, "b": 19.215, "c": 2.751}, "sites": [["Pd", "2a", 0, 0, 0], ["Pt", "4i", 0, 0.1896, 0], ["Cu", "4j", 0, 0.4051, 0.5]]}}, "values": {"formation_energy_eV_per_atom": -0.059, "energy_above_hull_meV_per_atom": 92, "cohesive_energy_eV_per_atom": 4.71, "band_gap_eV": 0.0, "states_at_fermi_level_per_eV_per_atom": 0.75, "unenhanced_sommerfeld_coefficient_mJ_per_K2_per_mol_of_atoms": 1.76, "density_g_per_cm3": 14.76, "volume_Å3_per_atom": 14.03, "magnetic_order": "none", "formation_energy_with_spin_orbit_eV_per_atom": -0.052, "band_gap_with_spin_orbit_eV": 0.0, "states_at_fermi_level_with_spin_orbit_per_eV_per_atom": 0.81, "dimensions_of_bonding": 3, "is_polar": false, "nearest_neighbours_Å": {"Pd–Cu": 2.63, "Pt–Cu": 2.63}, "neighbours": {"Pd": "8 Cu at 2.63 Å and 4 Pd (2 at 2.72 and 2 at 2.73 Å) [cuboctahedron]", "Pt": "4 Cu at 2.63 Å and 6 Pt (2 at 2.68, 2 at 2.72 and 2 at 2.73 Å)", "Cu": "4 Pd at 2.63 Å, 4 Pt at 2.63 Å and 4 Cu (2 at 2.72 and 2 at 2.73 Å) [cuboctahedron]"}, "shortest_distances_of_other_pairs_Å": {"Pd–Pt": 3.59}, "lowest_mixture_of_other_formulas": [{"formula": "PtCu", "space_group": "R-3m", "share_of_atoms": 0.6, "formation_energy_eV_per_atom": -0.184, "structure_is_from": "the Materials Project"}, {"formula": "Pd2PtCu", "space_group": "Cmmm", "share_of_atoms": 0.4, "formation_energy_eV_per_atom": -0.102, "structure_is_from": "Alexandria"}], "energy_above_that_mixture_meV_per_atom": 92}, "notes_on_the_results": {"notes": ["No lower state came from starting with parallel or opposed spins."]}, "run_times": {"relaxation_and_ground_state": ["The learned potential PET-MAD, first guess at the structure, which DFT may not use (5 atoms): 11 s on 4 vCPUs (Intel Xeon).", "r²SCAN single point, 11 runs: from 10 s (5 atoms, 585 k-points, light settings) to 47 s (10 atoms, 320 k-points, spin-polarised, light settings) on 4 vCPUs, summing to 4.4 min.", "r²SCAN single point, 2 runs (10 atoms, spin-polarised, light settings): 9 s (400 k-points) and 10 s (320 k-points) on 16 vCPUs (AMD EPYC).", "r²SCAN relaxation (5 atoms, 504 k-points, 6 steps): 18 s on 4 vCPUs (AMD EPYC).", "r²SCAN relaxation (5 atoms, 1,440 k-points, 5 steps): 10 s on 16 vCPUs (AMD EPYC).", "r²SCAN single point with band energies (5 atoms, 630 k-points, bands at 529 k-points): 38 s on 4 vCPUs (Intel Xeon).", "r²SCAN single point with density of states (5 atoms, 432 k-points, 3,456-point k-mesh for the density of states): 35 s on 4 vCPUs (Intel Xeon).", "r²SCAN+SOC single point with density of states (5 atoms, 432 k-points, 3,456-point k-mesh for the density of states): 22 s on 16 vCPUs (AMD EPYC).", "Together these used 38 vCPU-minutes."]}}